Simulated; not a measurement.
{"formula": "Ga5Sn4", "space_group": "I4/mmm", "property": "optical response and colour of a metal", "method": {"name": "r²SCAN", "program": "dft", "known_error": "In our tests on 21 metals, its reflectance near 633 nm missed the measured one by 4 percentage points in the median, but by 19 to 28 in copper, TiN and AuAl₂, and in an earlier test by 38 in VN."}, "notes": ["The spectrum is that of independent particles, without local fields or spin–orbit coupling. The free electrons' damping isn't calculated, but taken as 0.1 eV. The transitions between bands are smeared by 0.1 eV, and their lifetimes, which would smooth peaks and dips, are left out.", "A reflectance is a flat surface's at normal incidence, and the colour is that of its mirror reflection in daylight. They and ε are means over polarisations. The film is free-standing and has that mean ε, and the sunlight is AM1.5G. The sphere is far smaller than the wavelength, and a value for a range is a mean over photon energy.", "The lowest plasmon is taken as the first energy at which ε₁ rises through zero with an ε₂ under 2, or under 5 if that zero is sharp. The strongest peak of energy loss can lie far higher. Over 8 eV ε₁ often grazes zero, so the plasmon can be many eV wide, and another zero could have counted. Its energy hasn't been tested against measurement.", "The remaining notes are on the crystal's structure and ground state.", "r²SCAN puts grey tin, the reference for Sn, about 0.1 eV per atom too far below white tin, the metal (against the real difference in Mehl et al., arXiv:2010.07168). So a metal's formation energy can be about 0.1 eV too high for each Sn atom, as our fit to measured intermetallics also finds, with a wide scatter. That changes its energy above the hull only where elemental Sn is a competing phase."], "structure": {"cell": {"a": 9.956, "c": 4.057}, "sites": [["Ga", "2a", 0, 0, 0], ["Ga", "8h", 0.3425, 0.3425, 0], ["Sn", "8i", 0.3162, 0, 0]], "relaxed_in": "r²SCAN", "starting_structure": "a calculated one from the Alexandria database"}, "values": {"unscreened_plasma_energy_of_free_electrons_eV": 10.34, "least_unscreened_plasma_energy_over_polarisations_eV": 10.25, "polarisation_of_plasmon_and_onset": "none, as they are those of the mean ε", "lowest_plasmon_eV": 13.46, "interband_onset_eV": null, "reflectance_percent": {"450 nm": 89, "550 nm": 88, "633 nm": 87, "650 nm": 87}, "permittivity_at_633_nm": {"ε1": -47, "ε2": 27}, "interband_ε2": {"0.5 eV": 87, "0.75 eV": 66, "1 eV": 47, "1.25 eV": 39, "1.5 eV": 38, "2 eV": 24, "3 eV": 7.1, "5 eV": 1.4}, "plasmonic_quality_−ε1/ε2_at_633_nm": 1.7, "colour_CIELAB": {"L*": 95, "a*": 0, "b*": -1, "C*": 1}, "sunlight_absorbed_by_an_opaque_piece_percent": 11, "daylight_through_a_10_nm_film_percent": 9, "width_of_hyperbolic_range_eV": 0.0, "absorption_of_a_small_sphere_in_water_um2_per_um3": {"400 to 700 nm": 3.4, "700 to 1350 nm": 1.1}, "mean_interband_ε2_from_800_to_2500_nm": 52}, "ground_state": {"method": "r²SCAN", "program": "dft", "energy_above_hull_meV_per_atom": 216, "magnetic_order": "none"}, "notes_on_the_results": {"notes": ["The free electrons' plasma energy is 10.34 eV (10.3 across c and 10.5 along c). With the transitions between bands, the lowest plasmon lies at 13.46 eV, where the mean ε₁ rises through zero and ε₂, with the free electrons' part, is 0.10.", "The mean ε₂ of the transitions between bands is already over 1 at 0.3 eV, the lowest energy that is looked at, so no onset is given. A clear window, in which it stays under 1 just above the plasmon, is looked for only where the plasmon lies under 5 eV.", "At 633 nm, depending on the polarisation, it reflects 89% across c and 84% along c, a contrast of 5 points.", "The absorption of a small sphere of it in water has no strong, clear peak between 0.5 and 5 eV, but rises to 35 μm² per μm³ by 5 eV. The sphere's plasmon needs ε₁ near −3.5 and a small ε₂."]}, "run_times": {"this_property": ["r²SCAN single point with independent-particle optics (9 atoms, 375 k-points, 123 bands, k·p interpolation between the k-points): 4.7 min on 4 vCPUs (Intel Xeon)."]}}